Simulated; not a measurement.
{"formula": "Ba3SiO5", "space_group": "I4/mcm", "property": "point defect", "of": {"defect": "N on O's site", "site": ["O", "16l", 0.1272, 0.6272, 0.3373]}, "method": {"name": "HSE06 supercell at one k-point, with the atoms held where r²SCAN left them after a search in PBEsol, and corrected for its size", "program": "VASP 6.6.1, with our DFT code for the band gap and the permittivities, and pydefect 0.10.1 for the correction", "known_error": "Only two deep acceptors' levels were checked, which were 0.06 and 0.13 eV deeper than measured."}, "notes": ["Only the nearest neighbours are listed, so longer bonds may be left out.", "The remaining notes are on the crystal's structure and ground state.", "The gap in r²SCAN is typically 20 to 30% too narrow, by our tests."], "caution": "Some of these results are doubtful; see the notes after them.", "values": {"host_band_gap_eV": 5.01, "stable_charges": [0, -1], "transition_levels": [{"charges": "0/-1", "above_valence_band_eV": 1.46, "below_conduction_band_eV": 3.55}]}, "structure": {"cell": {"a": 7.299, "c": 11.273}, "sites": [["Ba", "4a", 0, 0, 0.25], ["Ba", "8h", 0.1824, 0.6824, 0], ["Si", "4b", 0, 0.5, 0.25], ["O", "4c", 0, 0, 0], ["O", "16l", 0.1272, 0.6272, 0.3373]], "relaxed_in": "r²SCAN", "starting_structure": "a measured one from the Crystallography Open Database"}, "ground_state": {"method": "r²SCAN", "program": "our DFT code", "energy_above_hull_meV_per_atom": 0, "magnetic_order": "none"}, "notes_on_the_results": {"notes": ["Charges from +3 to −1 were calculated, in a supercell of 72 atoms whose images lie 10.3 Å apart. There, at one mean-value k-point, away from Γ, VASP relaxed 14 defect structures with PBEsol, and then, with r²SCAN, the best at each charge that the defect held. A relaxation stops, often at its first step in the second functional, once it is predicted to gain under 4 meV more in the first or 8 meV in the second, and that gain is counted. One that runs out of steps may have up to 50 meV left. The size correction (after Kumagai and Oba) uses a static permittivity of 20 to 28 by axis. Of two sites it is on the one that is lowest at a charge of −1, by 1.12 eV in PBEsol. Its other charges were started only there, and on another site its levels may differ.", "VASP then ran HSE06 on three of the defect's structures and on the perfect cell, with the atoms held. Those are the states that were stable in r²SCAN or might become so, and the hybrid hasn't tested any other charge. The valence-band top is the perfect cell's highest level, moved by r²SCAN's step from its k-point to the true top, and the gap of 5.0 eV is HSE06's by our DFT code.", "As the Fermi level rises through the gap, the defect's charge goes from 0 to −1. (0/−1) lies 1.46 eV above the valence-band top and 3.55 eV below the conduction-band bottom. No positive state was found to be stable in the gap (though the crossing (+1/0) lies only 0.20 eV inside the valence band).", "Counting from the valence-band top, the study from r²SCAN's energies, in the same gap, has (0/−1) at 1.50 eV.", "At a charge of −1, it has 1 Si at 1.68 Å, where O had 1 Si at 1.64 Å. At a charge of 0, with one unpaired electron and 78% of the atoms' spin on one N, it has 1 Si at 1.72 Å, where O had 1 Si at 1.64 Å.", "HSE06 often makes so wide a gap too narrow, by a few tenths of an eV or, in the widest, by over 2 eV, so levels may lie further from one edge or both than is given, and one just inside the true gap may be missed."]}, "run_times": {"this_property": ["Our DFT code, r²SCAN single point (18 atoms, 32 k-points): 8 s on 4 vCPUs (AMD EPYC).", "Our DFT code, HSE06 single point with band energies (18 atoms, 16 k-points, bands at 1 k-point): 31 s on 16 vCPUs (AMD EPYC).", "Our DFT code, r²SCAN single point with band energies (18 atoms, 75 k-points, bands at 4 k-points): 6 s on 4 vCPUs (AMD EPYC).", "Our DFT code, r²SCAN DFPT Γ-point phonons, permittivity and Born charges with their ground state (18 atoms, 32 k-points, 32-point k-mesh for the density and further k-points of its own for the field's response): 26 s on 16 vCPUs (AMD EPYC).", "pydefect, finite-size charge corrections, 16 runs: 2 to 4 s each on 4 vCPUs, summing to 41 s.", "Its runs, timed or not, include those on the perfect crystal, and the semilocal search for the defect's structures."]}}